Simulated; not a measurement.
{"formula": "MnPt5Zn2", "space_group": "I4/mmm", "property": "relaxed structure and formation energy", "method": {"name": "r²SCAN", "program": "our DFT code", "known_error": "On magnetic metals in our tests, it missed measured formation enthalpies by 0.08 eV per atom and volumes by 2% on average. Its competing phases and elements may have used any of our builds. Put on one zero, their energies agreed within 0.13 meV per atom in nine of ten, but about one magnetic run in fifty ended in another state."}, "notes": ["A learned potential took the relaxation's first steps, and DFT finished it. No distortion of lower symmetry was looked for, except any that an order of spins or orbitals brings, so the crystal may be unstable against one.", "The values with spin–orbit coupling rest on a further run, with no atom moved and the spins started along c. All the others leave it out. In our tests on six compounds, our DFT code and VASP differed by 0.01 eV per atom on average in the coupling's effect on the formation energy.", "The hull is built from a list of measured and predicted phases of these elements, in the same method. Most of those were relaxed by a learned potential and then loosely by DFT, which in a few left the potential's cell as it was.", "In our tests the cohesive energies of 22 transition metals missed by 0.4 eV per atom on average, and a compound carries its elements' errors in proportion.", "The states at the Fermi level are averaged over about 0.1 eV.", "A label such as Pt1 counts that element's sites, in the structure's order.", "The formation energy is relative to antiferromagnetic δ-Mn (lower in r²SCAN than its usual form), fcc Pt and hcp Zn.", "Our list of phases has no other structure of this formula, so none was compared.", "r²SCAN can give a metal moments that are too large, or that the real one lacks, and can choose the wrong order."], "values": {"formation_energy_eV_per_atom": -0.541, "energy_above_hull_meV_per_atom": 32, "cohesive_energy_eV_per_atom": 4.86, "band_gap_eV": 0.0, "states_at_fermi_level_per_eV_per_atom": 0.59, "unenhanced_sommerfeld_coefficient_mJ_per_K2_per_mol_of_atoms": 1.4, "density_g_per_cm3": 16.49, "volume_Å3_per_atom": 14.62, "magnetic_order": "antiferromagnetic", "kind_of_order_is_decided_in_this_method": true, "net_moment_μB_per_formula_unit": 0.0, "formation_energy_with_spin_orbit_eV_per_atom": -0.515, "band_gap_with_spin_orbit_eV": 0.0, "states_at_fermi_level_with_spin_orbit_per_eV_per_atom": 0.57, "dimensions_of_bonding": 3, "is_polar": false, "nearest_neighbours_Å": {"Pt–Zn": 2.64, "Mn–Pt": 2.78, "Pt–Pt": 2.78}, "neighbours": {"Mn": "12 Pt (8 at 2.78 and 4 at 2.82 Å) [cuboctahedron]", "Pt1": "8 Pt at 2.78 Å and 4 Mn at 2.82 Å [cuboctahedron]", "Pt2": "4 Zn at 2.64 Å, 2 Mn at 2.78 Å and 6 Pt (2 at 2.78 and 4 at 2.82 Å) [cuboctahedron]", "Zn": "8 Pt at 2.64 Å and 4 Zn at 2.82 Å [cuboctahedron]"}, "shortest_distances_of_other_pairs_Å": {"Mn–Zn": 3.67, "Mn–Mn": 3.99}, "lowest_mixture_of_other_formulas": [{"formula": "MnPt3", "space_group": "Pm-3m", "share_of_atoms": 0.5, "formation_energy_eV_per_atom": -0.515, "structure_is_from": "the Materials Project"}, {"formula": "PtZn", "space_group": "P4/mmm", "share_of_atoms": 0.5, "formation_energy_eV_per_atom": -0.632, "structure_is_from": "the Materials Project"}], "energy_above_that_mixture_meV_per_atom": 32}, "structure": {"cell": {"a": 3.988, "c": 14.707}, "sites": [["Mn", "2a", 0, 0, 0], ["Pt", "2b", 0, 0, 0.5], ["Pt", "8g", 0, 0.5, 0.132], ["Zn", "4e", 0, 0, 0.2498]], "relaxed_in": "r²SCAN", "before_relaxation": {"source": "a calculated one from the Alexandria database", "space_group": "I4/mmm", "cell": {"a": 4.012, "c": 14.869}, "sites": [["Mn", "2a", 0, 0, 0], ["Pt", "2b", 0, 0, 0.5], ["Pt", "8g", 0, 0.5, 0.1305], ["Zn", "4e", 0, 0, 0.25]]}}, "run_times": {"relaxation_and_ground_state": ["The learned potential PET-OMat, first guess at the structure, which DFT may not use (8 atoms): 14 s on 4 vCPUs (AMD EPYC).", "Our DFT code, r²SCAN single point, 7 runs (spin-polarised): from 8 s (8 atoms, 72 k-points) to 25 s (8 atoms, 800 k-points) on 4 vCPUs (AMD EPYC), summing to 2.2 min.", "Our DFT code, r²SCAN single point, 3 runs (16 atoms, spin-polarised): from 13 s (200 k-points, light settings) to 21 s (288 k-points, light settings) on 16 vCPUs (AMD EPYC), summing to 53 s.", "Our DFT code, r²SCAN relaxation, 3 runs (spin-polarised): from 12 s (8 atoms, 400 k-points, 5 steps) to 26 s (16 atoms, 392 k-points, 5 steps) on 16 vCPUs (AMD EPYC), summing to 52 s.", "Our DFT code, r²SCAN single point with band energies (16 atoms, 392 k-points, bands at 111 k-points, spin-polarised): 35 s on 16 vCPUs (AMD EPYC).", "Our DFT code, r²SCAN single point with density of states (16 atoms, 98 k-points, 784-point k-mesh for the density of states, spin-polarised): 17 s on 16 vCPUs (AMD EPYC).", "Our DFT code, r²SCAN+SOC single point with density of states (16 atoms, 98 k-points, 784-point k-mesh for the density of states): 59 s on 16 vCPUs (AMD EPYC).", "Together these used 67 vCPU-minutes."]}}